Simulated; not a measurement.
{"formula": "ZnGeO3", "space_group": "R3c", "property": "dielectric response", "method": {"name": "r²SCAN perturbation theory, at 0 K", "program": "dft", "known_error": "In our tests against measurements, in r²SCAN, electronic permittivities of main-group and closed-shell compounds were typically 4% too high (65 crystals), and static ones under 20 were 4% off (85, mostly measured at room temperature)."}, "notes": ["The indices and the reflectance, at normal incidence, hold well below the gap and above the vibrations, and the polarisability is by Clausius and Mossotti's relation. A single permittivity is a mean over directions, and the single index and the reflectance follow from the mean electronic permittivity. The principal indices are listed lowest first, and the birefringence is their spread.", "Tensors have x along a and y in the plane of a and b, and a Born tensor is that of the atom at its site's listed position, with a row for each direction of the field.", "The listed frequencies are harmonic, at Γ and transverse, with each degenerate set given once. Stability away from Γ wasn't calculated.", "The static permittivity is for a cell that keeps its shape, so it leaves out any part from a piezoelectric strain.", "The remaining notes are on the crystal's structure and ground state.", "The gap of an oxide of Zn, Cd, In or tetravalent Sn in r²SCAN is often half the real one."], "structure": {"cell": {"a": 5.016, "c": 13.052}, "sites": [["Zn", "6a", 0, 0, 0], ["Ge", "6a", 0, 0, 0.2238], ["O", "18b", 0.0542, 0.345, 0.2967]], "relaxed_in": "r²SCAN", "starting_structure": "a calculated one from the Open Quantum Materials Database"}, "values": {"static_permittivity": 18.0, "electronic_permittivity": 4.3, "ionic_permittivity": 13.7, "refractive_index": 2.07, "principal_refractive_indices": [2.057, 2.082, 2.082], "birefringence": 0.025, "reflectance_below_the_gap": 0.122, "electronic_polarisability_Å3_per_formula_unit": 5.93, "static_permittivity_tensor": [[13.8, 0, 0], [0, 13.8, 0], [0, 0, 26.2]], "electronic_permittivity_tensor": [[4.33, 0, 0], [0, 4.33, 0], [0, 0, 4.23]], "born_charges_e": [{"site": "Zn", "mean": 2.3, "tensor": [[2.36, 0.01, 0], [-0.01, 2.36, 0], [0, 0, 2.18]]}, {"site": "Ge", "mean": 4.31, "tensor": [[4.29, 0.25, 0], [-0.25, 4.29, 0], [0, 0, 4.35]]}, {"site": "O", "mean": -2.2, "tensor": [[-1.97, -0.03, 0.11], [-0.01, -2.47, -0.56], [0.22, -0.58, -2.18]]}], "infrared_active_frequencies_cm-1": [146, 189, 221, 266, 269, 290, 333, 421, 483, 494, 574, 605, 693], "permittivity_that_each_adds": [3.38, 0.29, 0.25, 1.97, 3.62, 0.11, 0.16, 2.62, 0.03, 0.83, 0.0, 0.29, 0.1], "other_optical_frequencies_cm-1": [126, 345, 462, 569, 751], "highest_polar_longitudinal_frequency_cm-1": 745}, "ground_state": {"method": "r²SCAN", "program": "dft", "energy_above_hull_meV_per_atom": 81, "magnetic_order": "none"}, "notes_on_the_results": {"notes": ["Of the 13.7 that the ions add to the mean permittivity, 3.62 comes from the vibration at 269 cm⁻¹ (kinetic energy 54% O and 44% Ge), 3.38 from that at 146 cm⁻¹ (63% Zn, 23% O and 14% Ge) and 2.62 from that at 421 cm⁻¹ (86% O). The polar vibrations' mean frequency, weighted by what each adds and taken over inverse squares, is 224 cm⁻¹.", "The lowest optical vibration's kinetic energy is 91% Zn, and the highest one's 100% O.", "The remaining notes are on the crystal's structure and ground state.", "Another structure of this formula, one from the Materials Project in space group R-3, lies 65 meV per atom below the crystal."]}, "run_times": {"this_property": ["r²SCAN DFPT Γ-point phonons, permittivity and Born charges with their ground state (10 atoms, 162 k-points, 648-point k-mesh for the field's response in a reduced basis): 3.2 min on 16 vCPUs (Intel Xeon)."]}}